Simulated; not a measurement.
{"formula": "Mn2Pt3Cu", "space_group": "Pmmm", "property": "plasma frequency and Fermi velocity", "method": {"name": "r²SCAN", "program": "The DFT code and BoltzTraP2 26.3.1", "known_error": "In our tests on 28 metals, its plasma frequencies missed the measured ones by 13% in the median and were mostly too high, most of all in the magnets Fe and FeSn, at 1.7 and 2.6 times the measured."}, "notes": ["BoltzTraP2 interpolated the bands from 1398 irreducible k-points. The sums over the Fermi surface are at 300 K, without spin–orbit coupling. The plasma frequency is Drude's, unscreened. All electrons are taken to have one mean free path λ, which isn't calculated. Correlations that make electrons heavier are left out.", "These are the figures of the magnetic order that is given, and can change much with that order.", "The remaining notes are on the crystal's structure and ground state.", "r²SCAN can give a metal moments that are too large, or that the real one lacks, and can choose the wrong order.", "r²SCAN's large moments on Mn made several metals' volumes over 5% too large in our tests."], "caution": "The crystal's structure or ground state is in some doubt; see the notes after the results.", "values": {"plasma_frequency_eV": 4.11, "rms_fermi_velocity_1e5_m_per_s": 5.23, "resistivity_times_mean_free_path_1e-16_ohm_m2": 16.9, "lowest_plasma_frequency_eV": 3.88, "highest_plasma_frequency_eV": 4.51, "resistivity_times_mean_free_path_along_best_axis_1e-16_ohm_m2": 14.6, "resistivity_times_mean_free_path_along_worst_axis_1e-16_ohm_m2": 19.8}, "structure": {"cell": {"a": 2.806, "b": 3.65, "c": 8.369}, "sites": [["Mn", "2q", 0, 0, 0.1735], ["Pt", "1f", 0.5, 0.5, 0], ["Pt", "2t", 0.5, 0.5, 0.3363], ["Cu", "1c", 0, 0, 0.5]], "relaxed_in": "r²SCAN", "starting_structure": "a calculated one from the Alexandria database"}, "ground_state": {"method": "r²SCAN", "program": "dft", "energy_above_hull_meV_per_atom": 0, "magnetic_order": "antiferromagnetic"}, "notes_on_the_results": {"notes": ["The plasma frequency is 4.51 eV along a, 3.91 along c and 3.88 along b, with a root mean square of 4.11. On their own k-mesh, these sums have 0.34 states per eV and atom at the Fermi level.", "The resistivity times λ is 14.6 × 10⁻¹⁶ Ω m² along a, 16.9 along b and 19.8 along c, with a harmonic mean of 16.9.", "The remaining notes are on the crystal's structure and ground state.", "The crystal's relaxation began in space group P4/mmm with 6 atoms in the primitive cell, and didn't keep that symmetry.", "Against the structure on which the magnetic orders were first compared, the lowest one's relaxation strains the crystal by up to 14.9%."]}, "run_times": {"this_property": ["r²SCAN single point with band energies, 11 runs (12 atoms, 512 k-points, spin-polarised): from 16 s (bands at 85 k-points) to 53 s (bands at 320 k-points) on 16 vCPUs, summing to 6.4 min.", "BoltzTraP2, band interpolation and Boltzmann transport, 4 runs (12 atoms, 16 bands): from 12 s (85 irreducible k-points) to 26 s (1,398 irreducible k-points) on 4 vCPUs (AMD EPYC), summing to 65 s.", "Together these used 1.8 vCPU-hours."]}}